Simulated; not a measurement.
{"series": "A molecule breaks one of a surface atom's bonds (the etchant: HF; the surface: β-Si₃N₄(0001) with 6.0 Cl and 6.0 NH per nm²; the site: 1; the bond: to Cl; the atom's end groups: Cl; the atom's bonds to the solid: 3)", "what_changes": "the proton's relay", "about": "These values are gathered from the members' own records, and the series may have further members that aren't given here. A pair of members is compared in the methods that have both. The methods disagree on it if two put it in opposite orders, each by more than any stated margin, and it's otherwise too close to tell if one is within that margin. Signs are counted likewise. A percentage is null where the mean size is within the margin. Agreement between methods doesn't show that they're right.", "quantities": [{"quantity": "the barrier from the lowest earlier minimum on the surface to the saddle, in eV", "methods_and_checks": ["Plane-wave PAW DFT on slabs in VASP 6.6.1, with no zero-point terms. A learned potential proposed the structures, r²SCAN+rVV10 converged them, and any other method is a single point on those. Where 17 saddles from the same search were set against experiments, mostly for small molecules on silicon and metals, r²SCAN+rVV10's energy from the gas was off by 0.38 eV on average (70% of their mean size), and too low in 16. Against seven measured activation energies of eliminations from silanes, halodisilanes and germanes in the gas, r²SCAN+rVV10 with zero-point terms was off by 0.18 eV on average (8%), and missed our mark on the changes between like reactions (0.28 eV off, or about 100% of their mean size). On those molecules ωB97M-V (7%) and CCSD(T) (5%) met our marks. The highest step of one atom's removal didn't predict the measured activation energies of eight whole etches of Si and SiO₂, and missed our mark. Three of those, all by halogens or their atoms, had a stage for which no path to a stable product was found, and the other five were off by 0.8 eV on average (about 80%). These checks, and any counts of repeated searches, are from calculations in our DFT code, another code. The quickest 26 of 28 steps that were searched afresh in both codes had the same sort of outcome, though in one a search found only a part of the path. Their r²SCAN+rVV10 barriers and other energies differed by a mean 0.018 eV (under 2%), and by at most 0.05 eV but for two reaction energies (0.13 and 0.28 eV), whose searches probably found different products. The other 2 weren't compared. RPBE has no dispersion term, so can put a state that dispersion binds, as it does a large adsorbed molecule, far too high. The methods' agreement is therefore also counted without it. A value “on a cluster” is a hybrid's on the slab, corrected to the named method on a cluster that is cut from it, and so isn't independent of that hybrid's."], "members": [{"member": "HF", "note": "Its own record lists a doubt.", "r²SCAN+rVV10": 1.56, "CCSD(T) on a cluster": 1.95, "HSE06-D3(BJ)": 1.78, "rev-vdW-DF2": 1.5, "RPBE": 1.97, "ωB97M-V on a cluster": 1.8}, {"member": "H₂O", "note": "Its own record lists a doubt.", "r²SCAN+rVV10": 1.37, "CCSD(T) on a cluster": 1.57, "HSE06-D3(BJ)": 1.48, "rev-vdW-DF2": 1.26, "RPBE": 1.58, "ωB97M-V on a cluster": 1.44}, {"member": "NH₃", "note": "Only a later part of the step has a saddle."}, {"member": "none", "note": "Its own record lists a doubt.", "r²SCAN+rVV10": 1.63, "CCSD(T) on a cluster": 1.96, "HSE06-D3(BJ)": 1.8, "rev-vdW-DF2": 1.53, "RPBE": 1.82, "ωB97M-V on a cluster": 1.79}], "agreement": {"margin": 0.03, "all methods but CCSD(T) on a cluster and RPBE and ωB97M-V on a cluster": {"on_each_member's_sign": {"agree": 3, "disagree": 0}, "on_each_pair's_order": {"agree": 2, "disagree": 0, "too_close_to_tell": 1}}, "all methods": {"on_each_member's_sign": {"agree": 3, "disagree": 0}, "on_each_pair's_order": {"agree": 2, "disagree": 1}}, "HSE06-D3(BJ) against r²SCAN+rVV10": {"on_each_member's_sign": {"agree": 3, "disagree": 0}, "on_each_pair's_order": {"agree": 2, "disagree": 0, "too_close_to_tell": 1}, "mean_difference": 0.167, "mean_absolute_difference_as_percent_of_the_mean_size": 11.0, "mean_absolute_difference_in_changes_between_members_as_percent_of_their_mean_size": 42.3}, "rev-vdW-DF2 against r²SCAN+rVV10": {"on_each_member's_sign": {"agree": 3, "disagree": 0}, "on_each_pair's_order": {"agree": 2, "disagree": 0, "too_close_to_tell": 1}, "mean_difference": -0.09, "mean_absolute_difference_as_percent_of_the_mean_size": 5.9, "mean_absolute_difference_in_changes_between_members_as_percent_of_their_mean_size": 19.2}, "CCSD(T) on a cluster against r²SCAN+rVV10": {"on_each_member's_sign": {"agree": 3, "disagree": 0}, "on_each_pair's_order": {"agree": 2, "disagree": 0, "too_close_to_tell": 1}, "mean_difference": 0.307, "mean_absolute_difference_as_percent_of_the_mean_size": 20.2, "mean_absolute_difference_in_changes_between_members_as_percent_of_their_mean_size": 73.1}, "RPBE against r²SCAN+rVV10": {"on_each_member's_sign": {"agree": 3, "disagree": 0}, "on_each_pair's_order": {"agree": 2, "disagree": 1}, "mean_difference": 0.27, "mean_absolute_difference_as_percent_of_the_mean_size": 17.8, "mean_absolute_difference_in_changes_between_members_as_percent_of_their_mean_size": 84.6}, "ωB97M-V on a cluster against r²SCAN+rVV10": {"on_each_member's_sign": {"agree": 3, "disagree": 0}, "on_each_pair's_order": {"agree": 2, "disagree": 0, "too_close_to_tell": 1}, "mean_difference": 0.157, "mean_absolute_difference_as_percent_of_the_mean_size": 10.3, "mean_absolute_difference_in_changes_between_members_as_percent_of_their_mean_size": 65.4}}}, {"quantity": "the largest rise on the whole way from the reactants to the products, any desorption included, in eV", "methods_and_checks": ["Plane-wave PAW DFT on slabs in VASP 6.6.1, with no zero-point terms. A learned potential proposed the structures, r²SCAN+rVV10 converged them, and any other method is a single point on those. Where 17 saddles from the same search were set against experiments, mostly for small molecules on silicon and metals, r²SCAN+rVV10's energy from the gas was off by 0.38 eV on average (70% of their mean size), and too low in 16. Against seven measured activation energies of eliminations from silanes, halodisilanes and germanes in the gas, r²SCAN+rVV10 with zero-point terms was off by 0.18 eV on average (8%), and missed our mark on the changes between like reactions (0.28 eV off, or about 100% of their mean size). On those molecules ωB97M-V (7%) and CCSD(T) (5%) met our marks. The highest step of one atom's removal didn't predict the measured activation energies of eight whole etches of Si and SiO₂, and missed our mark. Three of those, all by halogens or their atoms, had a stage for which no path to a stable product was found, and the other five were off by 0.8 eV on average (about 80%). These checks, and any counts of repeated searches, are from calculations in our DFT code, another code. The quickest 26 of 28 steps that were searched afresh in both codes had the same sort of outcome, though in one a search found only a part of the path. Their r²SCAN+rVV10 barriers and other energies differed by a mean 0.018 eV (under 2%), and by at most 0.05 eV but for two reaction energies (0.13 and 0.28 eV), whose searches probably found different products. The other 2 weren't compared. RPBE has no dispersion term, so can put a state that dispersion binds, as it does a large adsorbed molecule, far too high. The methods' agreement is therefore also counted without it. A value “on a cluster” is a hybrid's on the slab, corrected to the named method on a cluster that is cut from it, and so isn't independent of that hybrid's."], "members": [{"member": "HF", "note": "Its own record lists a doubt.", "r²SCAN+rVV10": 1.56, "CCSD(T) on a cluster": 1.95, "HSE06-D3(BJ)": 1.78, "rev-vdW-DF2": 1.5, "RPBE": 1.97, "ωB97M-V on a cluster": 1.8}, {"member": "H₂O", "note": "Its own record lists a doubt.", "r²SCAN+rVV10": 1.37, "CCSD(T) on a cluster": 1.57, "HSE06-D3(BJ)": 1.48, "rev-vdW-DF2": 1.26, "RPBE": 1.63, "ωB97M-V on a cluster": 1.44}, {"member": "NH₃", "note": "Only a later part of the step has a saddle."}, {"member": "none", "note": "Its own record lists a doubt.", "r²SCAN+rVV10": 1.63, "CCSD(T) on a cluster": 1.96, "HSE06-D3(BJ)": 1.8, "rev-vdW-DF2": 1.53, "RPBE": 1.82, "ωB97M-V on a cluster": 1.79}], "agreement": {"margin": 0.03, "all methods but CCSD(T) on a cluster and RPBE and ωB97M-V on a cluster": {"on_each_member's_sign": {"agree": 3, "disagree": 0}, "on_each_pair's_order": {"agree": 2, "disagree": 0, "too_close_to_tell": 1}}, "all methods": {"on_each_member's_sign": {"agree": 3, "disagree": 0}, "on_each_pair's_order": {"agree": 2, "disagree": 1}}, "HSE06-D3(BJ) against r²SCAN+rVV10": {"on_each_member's_sign": {"agree": 3, "disagree": 0}, "on_each_pair's_order": {"agree": 2, "disagree": 0, "too_close_to_tell": 1}, "mean_difference": 0.167, "mean_absolute_difference_as_percent_of_the_mean_size": 11.0, "mean_absolute_difference_in_changes_between_members_as_percent_of_their_mean_size": 42.3}, "rev-vdW-DF2 against r²SCAN+rVV10": {"on_each_member's_sign": {"agree": 3, "disagree": 0}, "on_each_pair's_order": {"agree": 2, "disagree": 0, "too_close_to_tell": 1}, "mean_difference": -0.09, "mean_absolute_difference_as_percent_of_the_mean_size": 5.9, "mean_absolute_difference_in_changes_between_members_as_percent_of_their_mean_size": 19.2}, "CCSD(T) on a cluster against r²SCAN+rVV10": {"on_each_member's_sign": {"agree": 3, "disagree": 0}, "on_each_pair's_order": {"agree": 2, "disagree": 0, "too_close_to_tell": 1}, "mean_difference": 0.307, "mean_absolute_difference_as_percent_of_the_mean_size": 20.2, "mean_absolute_difference_in_changes_between_members_as_percent_of_their_mean_size": 73.1}, "RPBE against r²SCAN+rVV10": {"on_each_member's_sign": {"agree": 3, "disagree": 0}, "on_each_pair's_order": {"agree": 2, "disagree": 1}, "mean_difference": 0.287, "mean_absolute_difference_as_percent_of_the_mean_size": 18.9, "mean_absolute_difference_in_changes_between_members_as_percent_of_their_mean_size": 84.6}, "ωB97M-V on a cluster against r²SCAN+rVV10": {"on_each_member's_sign": {"agree": 3, "disagree": 0}, "on_each_pair's_order": {"agree": 2, "disagree": 0, "too_close_to_tell": 1}, "mean_difference": 0.157, "mean_absolute_difference_as_percent_of_the_mean_size": 10.3, "mean_absolute_difference_in_changes_between_members_as_percent_of_their_mean_size": 65.4}}}, {"quantity": "the saddle's energy from the gas, in eV", "methods_and_checks": ["Plane-wave PAW DFT on slabs in VASP 6.6.1, with no zero-point terms. A learned potential proposed the structures, r²SCAN+rVV10 converged them, and any other method is a single point on those. Where 17 saddles from the same search were set against experiments, mostly for small molecules on silicon and metals, r²SCAN+rVV10's energy from the gas was off by 0.38 eV on average (70% of their mean size), and too low in 16. Against seven measured activation energies of eliminations from silanes, halodisilanes and germanes in the gas, r²SCAN+rVV10 with zero-point terms was off by 0.18 eV on average (8%), and missed our mark on the changes between like reactions (0.28 eV off, or about 100% of their mean size). On those molecules ωB97M-V (7%) and CCSD(T) (5%) met our marks. The highest step of one atom's removal didn't predict the measured activation energies of eight whole etches of Si and SiO₂, and missed our mark. Three of those, all by halogens or their atoms, had a stage for which no path to a stable product was found, and the other five were off by 0.8 eV on average (about 80%). These checks, and any counts of repeated searches, are from calculations in our DFT code, another code. The quickest 26 of 28 steps that were searched afresh in both codes had the same sort of outcome, though in one a search found only a part of the path. Their r²SCAN+rVV10 barriers and other energies differed by a mean 0.018 eV (under 2%), and by at most 0.05 eV but for two reaction energies (0.13 and 0.28 eV), whose searches probably found different products. The other 2 weren't compared. RPBE has no dispersion term, so can put a state that dispersion binds, as it does a large adsorbed molecule, far too high. The methods' agreement is therefore also counted without it. A value “on a cluster” is a hybrid's on the slab, corrected to the named method on a cluster that is cut from it, and so isn't independent of that hybrid's."], "members": [{"member": "HF", "note": "Its own record lists a doubt.", "r²SCAN+rVV10": 0.95, "CCSD(T) on a cluster": 1.47, "HSE06-D3(BJ)": 1.26, "rev-vdW-DF2": 0.98, "RPBE": 1.82, "ωB97M-V on a cluster": 1.28}, {"member": "H₂O", "note": "Its own record lists a doubt.", "r²SCAN+rVV10": 0.56, "CCSD(T) on a cluster": 1.02, "HSE06-D3(BJ)": 0.85, "rev-vdW-DF2": 0.61, "RPBE": 1.63, "ωB97M-V on a cluster": 0.84}, {"member": "NH₃", "note": "Only a later part of the step has a saddle."}, {"member": "none", "note": "Its own record lists a doubt.", "r²SCAN+rVV10": 1.43, "CCSD(T) on a cluster": 1.83, "HSE06-D3(BJ)": 1.63, "rev-vdW-DF2": 1.36, "RPBE": 1.82, "ωB97M-V on a cluster": 1.64}], "agreement": {"margin": 0.03, "all methods but CCSD(T) on a cluster and RPBE and ωB97M-V on a cluster": {"on_each_member's_sign": {"agree": 3, "disagree": 0}, "on_each_pair's_order": {"agree": 3, "disagree": 0}}, "all methods": {"on_each_member's_sign": {"agree": 3, "disagree": 0}, "on_each_pair's_order": {"agree": 2, "disagree": 0, "too_close_to_tell": 1}}, "HSE06-D3(BJ) against r²SCAN+rVV10": {"on_each_member's_sign": {"agree": 3, "disagree": 0}, "on_each_pair's_order": {"agree": 3, "disagree": 0}, "mean_difference": 0.267, "mean_absolute_difference_as_percent_of_the_mean_size": 27.2, "mean_absolute_difference_in_changes_between_members_as_percent_of_their_mean_size": 12.6}, "rev-vdW-DF2 against r²SCAN+rVV10": {"on_each_member's_sign": {"agree": 3, "disagree": 0}, "on_each_pair's_order": {"agree": 3, "disagree": 0}, "mean_difference": 0.00333, "mean_absolute_difference_as_percent_of_the_mean_size": 5.1, "mean_absolute_difference_in_changes_between_members_as_percent_of_their_mean_size": 13.8}, "CCSD(T) on a cluster against r²SCAN+rVV10": {"on_each_member's_sign": {"agree": 3, "disagree": 0}, "on_each_pair's_order": {"agree": 3, "disagree": 0}, "mean_difference": 0.46, "mean_absolute_difference_as_percent_of_the_mean_size": 46.9, "mean_absolute_difference_in_changes_between_members_as_percent_of_their_mean_size": 13.8}, "RPBE against r²SCAN+rVV10": {"on_each_member's_sign": {"agree": 3, "disagree": 0}, "on_each_pair's_order": {"agree": 2, "disagree": 0, "too_close_to_tell": 1}, "mean_difference": 0.777, "mean_absolute_difference_as_percent_of_the_mean_size": 79.3, "mean_absolute_difference_in_changes_between_members_as_percent_of_their_mean_size": 78.2}, "ωB97M-V on a cluster against r²SCAN+rVV10": {"on_each_member's_sign": {"agree": 3, "disagree": 0}, "on_each_pair's_order": {"agree": 3, "disagree": 0}, "mean_difference": 0.273, "mean_absolute_difference_as_percent_of_the_mean_size": 27.9, "mean_absolute_difference_in_changes_between_members_as_percent_of_their_mean_size": 13.8}}}, {"quantity": "the adsorption energy, in eV", "methods_and_checks": ["Plane-wave PAW DFT on slabs in VASP 6.6.1, with no zero-point terms. A learned potential proposed the structures, r²SCAN+rVV10 converged them, and any other method is a single point on those. Where 17 saddles from the same search were set against experiments, mostly for small molecules on silicon and metals, r²SCAN+rVV10's energy from the gas was off by 0.38 eV on average (70% of their mean size), and too low in 16. Against seven measured activation energies of eliminations from silanes, halodisilanes and germanes in the gas, r²SCAN+rVV10 with zero-point terms was off by 0.18 eV on average (8%), and missed our mark on the changes between like reactions (0.28 eV off, or about 100% of their mean size). On those molecules ωB97M-V (7%) and CCSD(T) (5%) met our marks. The highest step of one atom's removal didn't predict the measured activation energies of eight whole etches of Si and SiO₂, and missed our mark. Three of those, all by halogens or their atoms, had a stage for which no path to a stable product was found, and the other five were off by 0.8 eV on average (about 80%). These checks, and any counts of repeated searches, are from calculations in our DFT code, another code. The quickest 26 of 28 steps that were searched afresh in both codes had the same sort of outcome, though in one a search found only a part of the path. Their r²SCAN+rVV10 barriers and other energies differed by a mean 0.018 eV (under 2%), and by at most 0.05 eV but for two reaction energies (0.13 and 0.28 eV), whose searches probably found different products. The other 2 weren't compared. RPBE has no dispersion term, so can put a state that dispersion binds, as it does a large adsorbed molecule, far too high. The methods' agreement is therefore also counted without it. A value “on a cluster” is a hybrid's on the slab, corrected to the named method on a cluster that is cut from it, and so isn't independent of that hybrid's."], "members": [{"member": "HF", "note": "Its own record lists a doubt.", "r²SCAN+rVV10": -0.61, "CCSD(T) on a cluster": -0.48, "HSE06-D3(BJ)": -0.52, "rev-vdW-DF2": -0.52, "RPBE": -0.15, "ωB97M-V on a cluster": -0.52}, {"member": "H₂O", "note": "Its own record lists a doubt.", "r²SCAN+rVV10": -0.81, "CCSD(T) on a cluster": -0.55, "HSE06-D3(BJ)": -0.63, "rev-vdW-DF2": -0.65, "RPBE": 0.05, "ωB97M-V on a cluster": -0.6}, {"member": "NH₃", "note": "Its own record lists a doubt. Its path starts with one bond already parted, for which no saddle was located.", "r²SCAN+rVV10": -1.05, "CCSD(T) on a cluster": -0.72, "HSE06-D3(BJ)": -0.86, "rev-vdW-DF2": -0.93, "RPBE": -0.22, "ωB97M-V on a cluster": -0.79}, {"member": "none", "note": "Its own record lists a doubt.", "r²SCAN+rVV10": -0.2, "CCSD(T) on a cluster": -0.13, "HSE06-D3(BJ)": -0.17, "rev-vdW-DF2": -0.17, "RPBE": 0.0, "ωB97M-V on a cluster": -0.15}], "agreement": {"margin": 0.03, "all methods but CCSD(T) on a cluster and RPBE and ωB97M-V on a cluster": {"on_each_member's_sign": {"agree": 4, "disagree": 0}, "on_each_pair's_order": {"agree": 6, "disagree": 0}}, "all methods": {"on_each_member's_sign": {"agree": 2, "disagree": 1, "too_close_to_tell": 1}, "on_each_pair's_order": {"agree": 4, "disagree": 2}}, "HSE06-D3(BJ) against r²SCAN+rVV10": {"on_each_member's_sign": {"agree": 4, "disagree": 0}, "on_each_pair's_order": {"agree": 6, "disagree": 0}, "mean_difference": 0.123, "mean_absolute_difference_as_percent_of_the_mean_size": 18.4, "mean_absolute_difference_in_changes_between_members_as_percent_of_their_mean_size": 20.7}, "rev-vdW-DF2 against r²SCAN+rVV10": {"on_each_member's_sign": {"agree": 4, "disagree": 0}, "on_each_pair's_order": {"agree": 6, "disagree": 0}, "mean_difference": 0.1, "mean_absolute_difference_as_percent_of_the_mean_size": 15.0, "mean_absolute_difference_in_changes_between_members_as_percent_of_their_mean_size": 15.3}, "CCSD(T) on a cluster against r²SCAN+rVV10": {"on_each_member's_sign": {"agree": 4, "disagree": 0}, "on_each_pair's_order": {"agree": 6, "disagree": 0}, "mean_difference": 0.198, "mean_absolute_difference_as_percent_of_the_mean_size": 29.6, "mean_absolute_difference_in_changes_between_members_as_percent_of_their_mean_size": 33.1}, "RPBE against r²SCAN+rVV10": {"on_each_member's_sign": {"agree": 2, "disagree": 1, "too_close_to_tell": 1}, "on_each_pair's_order": {"agree": 4, "disagree": 2}, "mean_difference": 0.588, "mean_absolute_difference_as_percent_of_the_mean_size": 88.0, "mean_absolute_difference_in_changes_between_members_as_percent_of_their_mean_size": 85.5}, "ωB97M-V on a cluster against r²SCAN+rVV10": {"on_each_member's_sign": {"agree": 4, "disagree": 0}, "on_each_pair's_order": {"agree": 6, "disagree": 0}, "mean_difference": 0.153, "mean_absolute_difference_as_percent_of_the_mean_size": 22.8, "mean_absolute_difference_in_changes_between_members_as_percent_of_their_mean_size": 27.3}}}, {"quantity": "the reaction energy, in eV", "methods_and_checks": ["Plane-wave PAW DFT on slabs in VASP 6.6.1, with no zero-point terms. A learned potential proposed the structures, r²SCAN+rVV10 converged them, and any other method is a single point on those. Where 17 saddles from the same search were set against experiments, mostly for small molecules on silicon and metals, r²SCAN+rVV10's energy from the gas was off by 0.38 eV on average (70% of their mean size), and too low in 16. Against seven measured activation energies of eliminations from silanes, halodisilanes and germanes in the gas, r²SCAN+rVV10 with zero-point terms was off by 0.18 eV on average (8%), and missed our mark on the changes between like reactions (0.28 eV off, or about 100% of their mean size). On those molecules ωB97M-V (7%) and CCSD(T) (5%) met our marks. The highest step of one atom's removal didn't predict the measured activation energies of eight whole etches of Si and SiO₂, and missed our mark. Three of those, all by halogens or their atoms, had a stage for which no path to a stable product was found, and the other five were off by 0.8 eV on average (about 80%). These checks, and any counts of repeated searches, are from calculations in our DFT code, another code. The quickest 26 of 28 steps that were searched afresh in both codes had the same sort of outcome, though in one a search found only a part of the path. Their r²SCAN+rVV10 barriers and other energies differed by a mean 0.018 eV (under 2%), and by at most 0.05 eV but for two reaction energies (0.13 and 0.28 eV), whose searches probably found different products. The other 2 weren't compared. RPBE has no dispersion term, so can put a state that dispersion binds, as it does a large adsorbed molecule, far too high. The methods' agreement is therefore also counted without it. A value “on a cluster” is a hybrid's on the slab, corrected to the named method on a cluster that is cut from it, and so isn't independent of that hybrid's. A relay comes back unchanged, so it can't change this energy. Any differences here only show which forms of the surface and the product each case's search found."], "members": [{"member": "HF", "note": "Its own record lists a doubt.", "r²SCAN+rVV10": -0.63, "CCSD(T) on a cluster": -0.57, "HSE06-D3(BJ)": -0.46, "rev-vdW-DF2": -0.54, "RPBE": -0.74, "ωB97M-V on a cluster": -0.54}, {"member": "H₂O", "note": "Its own record lists a doubt.", "r²SCAN+rVV10": -0.63, "CCSD(T) on a cluster": -0.56, "HSE06-D3(BJ)": -0.46, "rev-vdW-DF2": -0.54, "RPBE": -0.74, "ωB97M-V on a cluster": -0.53}, {"member": "NH₃", "note": "Its own record lists a doubt.", "r²SCAN+rVV10": -0.63, "CCSD(T) on a cluster": -0.56, "HSE06-D3(BJ)": -0.46, "rev-vdW-DF2": -0.54, "RPBE": -0.74, "ωB97M-V on a cluster": -0.53}, {"member": "none", "note": "Its own record lists a doubt.", "r²SCAN+rVV10": -0.63, "CCSD(T) on a cluster": -0.56, "HSE06-D3(BJ)": -0.46, "rev-vdW-DF2": -0.54, "RPBE": -0.74, "ωB97M-V on a cluster": -0.53}], "agreement": {"margin": 0.03, "all methods but CCSD(T) on a cluster and RPBE and ωB97M-V on a cluster": {"on_each_member's_sign": {"agree": 4, "disagree": 0}, "on_each_pair's_order": {"agree": 0, "disagree": 0, "too_close_to_tell": 6}}, "all methods": {"on_each_member's_sign": {"agree": 4, "disagree": 0}, "on_each_pair's_order": {"agree": 0, "disagree": 0, "too_close_to_tell": 6}}, "HSE06-D3(BJ) against r²SCAN+rVV10": {"on_each_member's_sign": {"agree": 4, "disagree": 0}, "on_each_pair's_order": {"agree": 0, "disagree": 0, "too_close_to_tell": 6}, "mean_difference": 0.17, "mean_absolute_difference_as_percent_of_the_mean_size": 27.0, "mean_absolute_difference_in_changes_between_members_as_percent_of_their_mean_size": null}, "rev-vdW-DF2 against r²SCAN+rVV10": {"on_each_member's_sign": {"agree": 4, "disagree": 0}, "on_each_pair's_order": {"agree": 0, "disagree": 0, "too_close_to_tell": 6}, "mean_difference": 0.09, "mean_absolute_difference_as_percent_of_the_mean_size": 14.3, "mean_absolute_difference_in_changes_between_members_as_percent_of_their_mean_size": null}, "CCSD(T) on a cluster against r²SCAN+rVV10": {"on_each_member's_sign": {"agree": 4, "disagree": 0}, "on_each_pair's_order": {"agree": 0, "disagree": 0, "too_close_to_tell": 6}, "mean_difference": 0.0675, "mean_absolute_difference_as_percent_of_the_mean_size": 10.7, "mean_absolute_difference_in_changes_between_members_as_percent_of_their_mean_size": null}, "RPBE against r²SCAN+rVV10": {"on_each_member's_sign": {"agree": 4, "disagree": 0}, "on_each_pair's_order": {"agree": 0, "disagree": 0, "too_close_to_tell": 6}, "mean_difference": -0.11, "mean_absolute_difference_as_percent_of_the_mean_size": 17.5, "mean_absolute_difference_in_changes_between_members_as_percent_of_their_mean_size": null}, "ωB97M-V on a cluster against r²SCAN+rVV10": {"on_each_member's_sign": {"agree": 4, "disagree": 0}, "on_each_pair's_order": {"agree": 0, "disagree": 0, "too_close_to_tell": 6}, "mean_difference": 0.0975, "mean_absolute_difference_as_percent_of_the_mean_size": 15.5, "mean_absolute_difference_in_changes_between_members_as_percent_of_their_mean_size": null}}}]}